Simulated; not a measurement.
{"formula": "Mg2PdAu5", "space_group": "Pbam", "property": "relaxed structure and formation energy", "method": {"name": "r²SCAN", "program": "our DFT code", "known_error": "On alloys and other crystals with few anions or none in our tests, it missed measured formation enthalpies by 0.05 eV per atom and volumes by 1.5% on average. Its competing phases and elements may have used any of our builds. Put on one zero, their energies agreed within 0.13 meV per atom in nine of ten, but about one magnetic run in fifty ended in another state."}, "notes": ["A learned potential took the relaxation's first steps, and DFT finished it. No distortion of lower symmetry was looked for, except any that an order of spins or orbitals brings, so the crystal may be unstable against one.", "The values with spin–orbit coupling rest on a further run, with no atom moved. All the others leave it out. In our tests on six compounds, our DFT code and VASP differed by 0.01 eV per atom on average in the coupling's effect on the formation energy.", "The hull is built from a list of measured and predicted phases of these elements, in the same method. Most of those were relaxed by a learned potential and then loosely by DFT, which in a few left the potential's cell as it was.", "In our tests the cohesive energies of 22 transition metals missed by 0.4 eV per atom on average, and a compound carries its elements' errors in proportion.", "The states at the Fermi level are averaged over about 0.1 eV.", "A label such as Au1 counts that element's sites, in the structure's order.", "The formation energy is relative to hcp Mg, fcc Pd (ferromagnetic in r²SCAN, unlike the real metal; the moments lower that metal by about 10 meV per Pd atom) and fcc Au.", "Our list of phases has no other structure of this formula, so none was compared."], "values": {"formation_energy_eV_per_atom": -0.458, "energy_above_hull_meV_per_atom": 14, "cohesive_energy_eV_per_atom": 3.54, "band_gap_eV": 0.0, "states_at_fermi_level_per_eV_per_atom": 0.33, "unenhanced_sommerfeld_coefficient_mJ_per_K2_per_mol_of_atoms": 0.78, "density_g_per_cm3": 14.07, "volume_Å3_per_atom": 16.81, "magnetic_order": "none", "formation_energy_with_spin_orbit_eV_per_atom": -0.469, "band_gap_with_spin_orbit_eV": 0.0, "states_at_fermi_level_with_spin_orbit_per_eV_per_atom": 0.34, "dimensions_of_bonding": 3, "is_polar": false, "nearest_neighbours_Å": {"Mg–Au": 2.81, "Mg–Pd": 2.84, "Pd–Au": 2.86, "Au–Au": 2.87}, "neighbours": {"Mg": "10 Au at 2.81 to 2.94 Å and 2 Pd at 2.84 Å [cuboctahedron]", "Pd": "4 Mg at 2.84 Å and 8 Au (6 at 2.86 and 2 at 2.88 Å) [cuboctahedron]", "Au1": "6 Au (2 at 2.87 and 4 at 2.88 Å), 4 Mg at 2.88 Å and 2 Pd at 2.88 Å [cuboctahedron]", "Au2": "4 Mg at 2.81 to 2.94 Å, 2 Pd at 2.86 Å and 6 Au (2 at 2.87, 2 at 2.88 and 2 at 2.90 Å) [cuboctahedron]", "Au3": "1 Pd at 2.86 Å, 7 Au (3 at 2.87, 2 at 2.88 and 2 at 2.90 Å) and 4 Mg (2 at 2.88 and 2 at 2.91 Å) [cuboctahedron]"}, "shortest_distances_of_other_pairs_Å": {"Mg–Mg": 3.96}, "lowest_mixture_of_other_formulas": [{"formula": "MgAu3", "space_group": "Cmcm", "share_of_atoms": 0.5, "formation_energy_eV_per_atom": -0.408, "structure_is_from": "the Materials Project"}, {"formula": "MgPdAu2", "space_group": "P4/mmm", "share_of_atoms": 0.5, "formation_energy_eV_per_atom": -0.536, "structure_is_from": "Alexandria"}], "energy_above_that_mixture_meV_per_atom": 14}, "structure": {"cell": {"a": 5.767, "b": 11.459, "c": 4.071}, "sites": [["Mg", "4g", 0.2431, 0.1218, 0], ["Pd", "2b", 0, 0, 0.5], ["Au", "2d", 0, 0.5, 0.5], ["Au", "4g", 0.2473, 0.8764, 0], ["Au", "4h", 0.0013, 0.7506, 0.5]], "relaxed_in": "r²SCAN", "before_relaxation": {"source": "a calculated one from the Alexandria database", "space_group": "Pbam", "cell": {"a": 5.902, "b": 11.731, "c": 4.012}, "sites": [["Mg", "4g", 0.2401, 0.1211, 0], ["Pd", "2b", 0, 0, 0.5], ["Au", "2d", 0, 0.5, 0.5], ["Au", "4g", 0.2493, 0.8759, 0], ["Au", "4h", 0.0036, 0.7507, 0.5]]}}, "notes_on_the_results": {"notes": ["The relaxed crystal is itself among the listed phases, one from Alexandria.", "No lower state came from starting with parallel or opposed spins."]}, "run_times": {"relaxation_and_ground_state": ["The learned potential PET-MAD, first guess at the structure, which DFT may not use (16 atoms): 11 s on 4 vCPUs (AMD EPYC).", "Our DFT code, r²SCAN single point, 4 runs (16 atoms): from 21 s (32 k-points, spin-polarised) to 25 s (162 k-points, light settings) on 4 vCPUs (Intel Xeon), summing to 90 s.", "Our DFT code, r²SCAN single point, 9 runs: from 9 s (16 atoms, 150 k-points, spin-polarised, light settings) to 64 s (32 atoms, 81 k-points, spin-polarised, light settings) on 16 vCPUs, summing to 4.0 min.", "Our DFT code, r²SCAN relaxation (16 atoms, 140 k-points, 6 steps): 24 s on 16 vCPUs (Intel Xeon).", "Our DFT code, r²SCAN single point with band energies (16 atoms, 180 k-points, bands at 156 k-points): 13 s on 16 vCPUs (AMD EPYC).", "Our DFT code, r²SCAN single point with density of states (16 atoms, 64 k-points, 512-point k-mesh for the density of states): 11 s on 16 vCPUs (AMD EPYC).", "Our DFT code, r²SCAN+SOC single point with density of states (16 atoms, 64 k-points, 512-point k-mesh for the density of states): 56 s on 16 vCPUs (Intel Xeon).", "Together these used 99 vCPU-minutes."]}}